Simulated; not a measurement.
{"formula": "In7IrVO8", "space_group": "F-43m", "property": "orbital make-up of the electronic states", "method": {"name": "r²SCAN, with Löwdin's projections of the states", "program": "our DFT code", "known_error": "In our tests on 61 crystals, our DFT code and VASP agreed within 0.05 eV on a centre and 1 point on a share nine times in ten, but another choice of orbitals often changes a share by 10 to 60% of itself, and typically moves a centre by 0.1 eV, or by 0.3 for an early metal's d and 0.7 for a metal's p."}, "notes": ["Our DFT code projects the states on free atoms' orbitals, made orthogonal by Löwdin's method, and our own script averages over energy, so counts and shares are approximate.", "A shell's centre is the mean energy of the middle 80% of its filled states, over all its element's atoms, and its marks are the means around their 10% and 90% points. Its count includes its share of the bonds, so a formally empty shell has one too.", "What a shell has below the lowest energy that is counted, as in the 2s bands of N, O and F, is left out, so its count can be short.", "Energies are from the valence-band top, and states are counted down to −12 eV, or −17 for In 5s. A shell may have gaps between its marks, so its centre is a mean and needn't be a level. Weight in a distant band can pull a mark far out, and the centre too.", "The shares of the highest filled and the lowest empty state are means over any states that are degenerate with them. Those within 0.3 eV can differ, since a flatter band nearby can outweigh that state.", "The rest of the states lies in shells that aren't named, such as most elements' outer s, or in no orbital, as between the atoms. Most metals' empty p shells aren't projected on, so their neighbours' counts and shares take in part of that weight.", "These states are calculated without spin–orbit coupling, which would split In 5p and Ir 5d.", "The remaining notes are on the crystal's structure and ground state.", "r²SCAN can choose the wrong magnetic order, or give one to a crystal that really has none."], "caution": "The crystal's structure or ground state is in some doubt; see the notes after the results.", "values": {"filled_shells": {"In 5s": {"electrons_per_atom": 0.9, "centre_eV": -5.25, "lower_mark_eV": -7.8, "upper_mark_eV": -1.3}, "In 5p": {"electrons_per_atom": 1.1, "centre_eV": -4.18, "lower_mark_eV": -7.0, "upper_mark_eV": -1.3}, "Ir 5d": {"electrons_per_atom": 8.2, "centre_eV": -2.41, "lower_mark_eV": -3.7, "upper_mark_eV": -1.9}, "V 3d": {"electrons_per_atom": 3.0, "centre_eV": -4.28, "lower_mark_eV": -6.8, "upper_mark_eV": 0.0}, "O 2p": {"electrons_per_atom": 4.9, "centre_eV": -4.95, "lower_mark_eV": -7.0, "upper_mark_eV": -3.0}}, "shares_within_0.3_eV_of_the_valence_band_top_percent": {"V 3d": 67, "O 2p": 22, "In 5p": 6, "Ir 5d": 2, "In 5s": 2, "the rest": 1}, "shares_within_0.3_eV_of_the_conduction_band_bottom_percent": {"In 5s": 36, "In 5p": 21, "O 2p": 13, "V 3d": 10, "the rest": 20}, "shares_of_the_highest_filled_state_percent": {"V 3d": 65, "O 2p": 24, "In 5p": 7, "In 5s": 1, "Ir 5d": 1, "the rest": 1}, "shares_of_the_lowest_empty_state_percent": {"In 5s": 41, "In 5p": 21, "O 2p": 11, "the rest": 27}}, "structure": {"cell": {"a": 10.186}, "sites": [["In", "4a", 0, 0, 0], ["In", "24g", 0.5009, 0.25, 0.25], ["Ir", "4c", 0.25, 0.25, 0.25], ["V", "4b", 0.5, 0.5, 0.5], ["O", "16e", 0.6023, 0.6023, 0.6023], ["O", "16e", 0.8801, 0.8801, 0.8801]], "relaxed_in": "r²SCAN", "starting_structure": "a calculated one from the Open Quantum Materials Database"}, "ground_state": {"method": "r²SCAN", "program": "our DFT code", "energy_above_hull_meV_per_atom": 0, "magnetic_order": "antiferromagnetic", "kind_of_order_is_decided_in_this_method": false}, "notes_on_the_results": {"notes": ["The remaining notes are on the crystal's structure and ground state.", "The magnetic order is undecided, since the orders that were compared may have ended in different structures or states.", "A distortion to a lower symmetry shifts atoms by up to 0.04 Å, which is averaged out in the structure that is given.", "The ground state's band edges weren't searched for again with spin–orbit coupling, so its gap with that may be too wide.", "Without a U, the gap in r²SCAN of a compound with moments on an open d shell can be several times too narrow."]}, "run_times": {"this_property": ["Our DFT code, r²SCAN single point with density of states (34 atoms, 48 k-points, 384-point k-mesh for the density of states, spin-polarised): 10 min on 16 vCPUs (Intel Xeon)."]}}